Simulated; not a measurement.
{"formula": "WMo3Se8", "space_group": "P-6m2", "property": "point defect", "of": {"defect": "Se vacancy", "site": ["Se", "2h", "1/3", "2/3", 0.4368]}, "method": {"name": "r²SCAN+rVV10 supercell at one k-point, searched from several starting structures in PBEsol, corrected for its size, and set against HSE06's band edges", "program": "VASP 6.6.1, with our DFT code for the band edges and the permittivity, and pydefect 0.10.1 for the correction", "known_error": "Seven anion vacancies' levels were 0.6 eV from measured ones on average; formation energies were 0.5 eV off for Schottky and Frenkel pairs, nearly all in halides, and a like calculation of neutral oxygen vacancies was 0.8 eV off."}, "caution": "Some of these results are doubtful; see the notes after them.", "values": {"host_band_gap_eV": 1.38, "stable_charges": [0, -1], "transition_levels": [{"charges": "0/-1", "above_valence_band_eV": 0.91, "below_conduction_band_eV": 0.46}], "formation_energy_with_fermi_level_at_valence_band_top_eV": {"0": 2.16, "-1": 3.07, "-2": 4.54}, "formation_energy_with_fermi_level_in_mid_gap_eV": 2.16, "growth_for_these_energies": {"favours_the_defect": "most", "chemical_potentials_from_elements_at_0_K_eV": {"Se": -0.93}, "in_equilibrium_with": ["elemental W", "solid MoSe₂ from the Materials Project"]}, "opposite_growth": {"chemical_potentials_from_elements_at_0_K_eV": {"Se": 0.0}, "in_equilibrium_with": ["elemental Se"], "adds_to_formation_energy_eV": 0.93}, "unpaired_electrons": {"0": 0, "-1": 1}, "capture_of_a_carrier": {"charge_before": -1, "captures": "hole", "zero_phonon_line_eV": 0.91, "relaxation_energy_eV": 0.07, "mean_phonon_energy_meV": null, "huang_rhys_factor": null, "classical_barrier_to_nonradiative_capture_eV": null, "emission_peak_if_radiative_eV": 0.85, "emission_width_at_300_K_eV": 0.14}}, "structure": {"cell": {"a": 3.304, "c": 26.212}, "sites": [["W", "1a", 0, 0, 0], ["Mo", "1b", 0, 0, 0.5], ["Mo", "2h", "1/3", "2/3", 0.2502], ["Se", "2g", 0, 0, 0.187], ["Se", "2g", 0, 0, 0.3135], ["Se", "2h", "1/3", "2/3", 0.0635], ["Se", "2h", "1/3", "2/3", 0.4368]], "relaxed_in": "r²SCAN+rVV10", "starting_structure": "a calculated one from the Alexandria database"}, "ground_state": {"method": "r²SCAN+rVV10", "program": "our DFT code", "energy_above_hull_meV_per_atom": 0, "magnetic_order": "none"}, "notes_on_the_results": {"notes": ["Charges from +2 to −2 were calculated, in a supercell of 108 atoms whose images lie 9.9 Å apart. There, at one mean-value k-point, away from Γ, VASP relaxed eleven defect structures with PBEsol, and then, with r²SCAN+rVV10, the best at each charge that the defect held. A relaxation stops, often at its first step in the second functional, once it is predicted to gain under 4 meV more in the first or 8 meV in the second, and that gain is counted. One that runs out of steps may have up to 50 meV left. The size correction (after Kumagai and Oba) uses a static permittivity taken as 6.7 to 15.9 by axis. In our DFT code's perturbation theory with r²SCAN a polar vibration is too near zero in frequency to fix the permittivity, and that vibration is taken as real and very soft. Of three sites it is on the one that is lowest at a charge of +2, by 0.01 and 0.14 eV in PBEsol. Its other charges were started only there, and on another site its levels may differ. Of the four sites that Se has, only three were calculated.", "Aligned by the mean electrostatic potential, HSE06's valence-band top lies 0.20 eV below r²SCAN+rVV10's, and its conduction-band bottom 0.19 eV above r²SCAN+rVV10's, whose gap is 0.98 eV with the supercell's settings. These values leave out spin–orbit coupling, which narrows the ground state's gap by 0.04 eV. Unless it is said below, a deep level stays put while those edges move, so its depth changes by that edge's shift.", "At a charge of 0, its 3 nearest Mo (at first 2.53 Å away) move about 0.05 Å inwards. At a charge of −1, with one unpaired electron and 75% of the atoms' spin on two Mo, its 3 nearest Mo (at first 2.53 Å away) move by under 0.05 Å on average.", "At a charge of −1 the defect can capture a hole from the valence-band top, which frees 0.91 eV. The atoms then move, by 1.4 amu^½ Å in mass-weighted distance, and give 0.07 eV to phonons, so the emission peaks at 0.85 eV. They relax too little within the cell for the phonons' energy to be told from noise, but by a classical estimate the band is 0.14 eV wide at half its height at 300 K. As it came, that energy is 24 meV, for a Huang–Rhys factor of 2.8, which is only for information. The two states' parabolas cross 2.6 eV up, which is the classical barrier to capture without light. Any error in HSE06's gap passes into these energies. With so little relaxation the barrier can't be told from noise either. In our tests in GaN, this method's emission peaks were 0.15 to 0.9 eV too low.", "At a charge of −2, where it isn't stable, the last carriers may be the band's own, which only so small a cell holds near the defect.", "The remaining notes are on the crystal's structure and ground state.", "The crystal's relaxation began in space group P3m1 with 12 atoms in the primitive cell, and ended within 0.03 Å of the higher symmetry of space group P-6m2.", "At its size, the gap in r²SCAN+rVV10 is typically 20 to 40% too narrow, by our tests, and can be under half the real one."]}, "run_times": {"this_property": ["Our DFT code, r²SCAN single point, 2 runs (12 atoms): 11 s (49 k-points) and 19 s (242 k-points) on 4 vCPUs (AMD EPYC).", "Our DFT code, r²SCAN single point with band energies, 3 runs (12 atoms): from 16 s (49 k-points, bands at 18 k-points) to 26 s (162 k-points, bands at 4 k-points) on 4 vCPUs (AMD EPYC), summing to 67 s.", "Our DFT code, HSE06 single point with band energies (12 atoms, 64 k-points, bands at 2 k-points): 74 s on 16 vCPUs (AMD EPYC).", "Our DFT code, r²SCAN DFPT Γ-point phonons, permittivity and Born charges with their ground state (12 atoms, 200 k-points, further k-points of its own for the field's response): 2.1 min on 16 vCPUs (AMD EPYC).", "pydefect, finite-size charge corrections, 12 runs: 2 to 4 s each on 4 vCPUs, summing to 31 s.", "Its runs, timed or not, include those on the perfect crystal, and any on an element, but not those behind its hull of competing phases."]}}